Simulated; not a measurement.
{"series": "Ions by the loss of nPr from Si(nPr)(OMe)ₙ, in the gas", "what_changes": "the number of OMe ligands, n", "about": "These values are gathered from the members' own records, and the series may have further members that aren't given here. A pair of members is compared in the methods that have both. The methods disagree on it if two put it in opposite orders, each by more than any stated margin, and it's otherwise too close to tell if one is within that margin. Signs are counted likewise. A percentage is null where the mean size is within the margin. Agreement between methods doesn't show that they're right.", "quantities": [{"quantity": "the threshold at 0 K of dissociative attachment, with the electron on what is lost, in eV", "methods_and_checks": ["A threshold is the least energy that an electron has to bring for the parts at rest, with no barrier or resonance calculated, and a negative one means that the step gives out energy. Single points in PySCF, in a triple-zeta basis with diffuse functions (quadruple zeta for CCSD(T)), on ωB97X-D3(BJ) structures, with a shared spin–orbit shift and, unless the value is vertical, zero-point energy. A member may never have been made. Each ion has the lowest form that any start reached. Other isomers weren't searched for, and may lie lower. Thresholds of attachment aren't checked against measurements."], "members": [{"member": "e⁻ + Si(nPr) → Si + nPr⁻", "ωB97M-V": 2.94, "PBE0-D3(BJ)": 2.99, "r²SCAN-D4": 2.86, "B2GP-PLYP-D3(BJ)": 2.91, "CCSD(T)": 2.83}, {"member": "e⁻ + Si(nPr)(OMe) → Si(OMe) + nPr⁻", "ωB97M-V": 3.1, "PBE0-D3(BJ)": 3.04, "r²SCAN-D4": 2.92, "B2GP-PLYP-D3(BJ)": 3.03, "CCSD(T)": 3.01}, {"member": "e⁻ + Si(nPr)(OMe)2 → Si(OMe)2 + nPr⁻", "ωB97M-V": 1.48, "PBE0-D3(BJ)": 1.83, "r²SCAN-D4": 1.84, "B2GP-PLYP-D3(BJ)": 1.67, "CCSD(T)": 1.56}, {"member": "e⁻ + Si(nPr)(OMe)3 → Si(OMe)3 + nPr⁻", "ωB97M-V": 4.15, "PBE0-D3(BJ)": 4.0, "r²SCAN-D4": 3.83, "B2GP-PLYP-D3(BJ)": 4.05, "CCSD(T)": 4.06}], "agreement": {"margin": 0.05, "all methods": {"on_each_member's_sign": {"agree": 4, "disagree": 0}, "on_each_pair's_order": {"agree": 5, "disagree": 0, "too_close_to_tell": 1}}, "PBE0-D3(BJ) against ωB97M-V": {"on_each_member's_sign": {"agree": 4, "disagree": 0}, "on_each_pair's_order": {"agree": 5, "disagree": 0, "too_close_to_tell": 1}, "mean_difference": 0.0475, "mean_absolute_difference_as_percent_of_the_mean_size": 5.2, "mean_absolute_difference_in_changes_between_members_as_percent_of_their_mean_size": 19.7}, "r²SCAN-D4 against ωB97M-V": {"on_each_member's_sign": {"agree": 4, "disagree": 0}, "on_each_pair's_order": {"agree": 6, "disagree": 0}, "mean_difference": -0.055, "mean_absolute_difference_as_percent_of_the_mean_size": 8.1, "mean_absolute_difference_in_changes_between_members_as_percent_of_their_mean_size": 26.2}, "B2GP-PLYP-D3(BJ) against ωB97M-V": {"on_each_member's_sign": {"agree": 4, "disagree": 0}, "on_each_pair's_order": {"agree": 6, "disagree": 0}, "mean_difference": -0.0025, "mean_absolute_difference_as_percent_of_the_mean_size": 3.3, "mean_absolute_difference_in_changes_between_members_as_percent_of_their_mean_size": 11.1}, "CCSD(T) against ωB97M-V": {"on_each_member's_sign": {"agree": 4, "disagree": 0}, "on_each_pair's_order": {"agree": 6, "disagree": 0}, "mean_difference": -0.0525, "mean_absolute_difference_as_percent_of_the_mean_size": 3.2, "mean_absolute_difference_in_changes_between_members_as_percent_of_their_mean_size": 7.0}}}, {"quantity": "the threshold at 0 K of dissociative ionisation, in eV", "methods_and_checks": ["A threshold is the least energy that an electron has to bring for the parts at rest, with no barrier or resonance calculated, and a negative one means that the step gives out energy. Single points in PySCF, in a triple-zeta basis with diffuse functions (quadruple zeta for CCSD(T)), on ωB97X-D3(BJ) structures, with a shared spin–orbit shift and, unless the value is vertical, zero-point energy. A member may never have been made. Each ion has the lowest form that any start reached. Other isomers weren't searched for, and may lie lower. The check that follows covers only the members that are marked as within it. On 16 measured thresholds of dissociative ionisation (of halomethanes, three hydrides and three carbonyls), ωB97M-V is off by a mean of 0.25 eV (2.1%), which passes the limit of 3% that was set beforehand, as do its trends."], "members": [{"member": "e⁻ + Si(nPr) → Si⁺ + nPr + 2 e⁻", "ωB97M-V": 10.76, "PBE0-D3(BJ)": 11.0, "r²SCAN-D4": 10.95, "B2GP-PLYP-D3(BJ)": 10.77, "CCSD(T)": 10.92}, {"member": "e⁻ + Si(nPr)(OMe) → Si(OMe)⁺ + nPr + 2 e⁻", "ωB97M-V": 9.06, "PBE0-D3(BJ)": 9.21, "r²SCAN-D4": 9.09, "B2GP-PLYP-D3(BJ)": 9.05, "CCSD(T)": 9.2}, {"member": "e⁻ + Si(nPr)(OMe)2 → Si(OMe)2⁺ + nPr + 2 e⁻", "ωB97M-V": 10.01, "PBE0-D3(BJ)": 10.07, "r²SCAN-D4": 9.9, "B2GP-PLYP-D3(BJ)": 9.96, "CCSD(T)": 10.14}, {"member": "e⁻ + Si(nPr)(OMe)3 → Si(OMe)3⁺ + nPr + 2 e⁻", "ωB97M-V": 10.03, "PBE0-D3(BJ)": 9.99, "r²SCAN-D4": 9.84, "B2GP-PLYP-D3(BJ)": 9.9, "CCSD(T)": 10.06}], "agreement": {"margin": 0.05, "all methods": {"on_each_member's_sign": {"agree": 4, "disagree": 0}, "on_each_pair's_order": {"agree": 5, "disagree": 0, "too_close_to_tell": 1}}, "PBE0-D3(BJ) against ωB97M-V": {"on_each_member's_sign": {"agree": 4, "disagree": 0}, "on_each_pair's_order": {"agree": 5, "disagree": 0, "too_close_to_tell": 1}, "mean_difference": 0.103, "mean_absolute_difference_as_percent_of_the_mean_size": 1.2, "mean_absolute_difference_in_changes_between_members_as_percent_of_their_mean_size": 18.2}, "r²SCAN-D4 against ωB97M-V": {"on_each_member's_sign": {"agree": 4, "disagree": 0}, "on_each_pair's_order": {"agree": 5, "disagree": 0, "too_close_to_tell": 1}, "mean_difference": -0.02, "mean_absolute_difference_as_percent_of_the_mean_size": 1.3, "mean_absolute_difference_in_changes_between_members_as_percent_of_their_mean_size": 25.0}, "B2GP-PLYP-D3(BJ) against ωB97M-V": {"on_each_member's_sign": {"agree": 4, "disagree": 0}, "on_each_pair's_order": {"agree": 5, "disagree": 0, "too_close_to_tell": 1}, "mean_difference": -0.045, "mean_absolute_difference_as_percent_of_the_mean_size": 0.5, "mean_absolute_difference_in_changes_between_members_as_percent_of_their_mean_size": 9.0}, "CCSD(T) against ωB97M-V": {"on_each_member's_sign": {"agree": 4, "disagree": 0}, "on_each_pair's_order": {"agree": 5, "disagree": 0, "too_close_to_tell": 1}, "mean_difference": 0.115, "mean_absolute_difference_as_percent_of_the_mean_size": 1.2, "mean_absolute_difference_in_changes_between_members_as_percent_of_their_mean_size": 7.8}}}, {"quantity": "the threshold at 0 K of dissociative attachment, with the electron on what remains, in eV", "methods_and_checks": ["A threshold is the least energy that an electron has to bring for the parts at rest, with no barrier or resonance calculated, and a negative one means that the step gives out energy. Single points in PySCF, in a triple-zeta basis with diffuse functions (quadruple zeta for CCSD(T)), on ωB97X-D3(BJ) structures, with a shared spin–orbit shift and, unless the value is vertical, zero-point energy. A member may never have been made. Each ion has the lowest form that any start reached. Other isomers weren't searched for, and may lie lower. Thresholds of attachment aren't checked against measurements."], "members": [{"member": "e⁻ + Si(nPr) → Si⁻ + nPr", "ωB97M-V": 1.58, "PBE0-D3(BJ)": 1.36, "r²SCAN-D4": 1.13, "B2GP-PLYP-D3(BJ)": 1.52, "CCSD(T)": 1.41}, {"member": "e⁻ + Si(nPr)(OMe) → Si(OMe)⁻ + nPr", "ωB97M-V": 2.67, "PBE0-D3(BJ)": 2.29, "r²SCAN-D4": 2.07, "B2GP-PLYP-D3(BJ)": 2.51, "CCSD(T)": 2.53}, {"member": "e⁻ + Si(nPr)(OMe)3 → Si(OMe)3⁻ + nPr", "ωB97M-V": 2.54, "PBE0-D3(BJ)": 2.51, "r²SCAN-D4": 2.4, "B2GP-PLYP-D3(BJ)": 2.62, "CCSD(T)": 2.6}], "agreement": {"margin": 0.05, "all methods": {"on_each_member's_sign": {"agree": 3, "disagree": 0}, "on_each_pair's_order": {"agree": 2, "disagree": 1}}, "PBE0-D3(BJ) against ωB97M-V": {"on_each_member's_sign": {"agree": 3, "disagree": 0}, "on_each_pair's_order": {"agree": 2, "disagree": 1}, "mean_difference": -0.21, "mean_absolute_difference_as_percent_of_the_mean_size": 9.3, "mean_absolute_difference_in_changes_between_members_as_percent_of_their_mean_size": 32.1}, "r²SCAN-D4 against ωB97M-V": {"on_each_member's_sign": {"agree": 3, "disagree": 0}, "on_each_pair's_order": {"agree": 2, "disagree": 1}, "mean_difference": -0.397, "mean_absolute_difference_as_percent_of_the_mean_size": 17.5, "mean_absolute_difference_in_changes_between_members_as_percent_of_their_mean_size": 42.2}, "B2GP-PLYP-D3(BJ) against ωB97M-V": {"on_each_member's_sign": {"agree": 3, "disagree": 0}, "on_each_pair's_order": {"agree": 2, "disagree": 1}, "mean_difference": -0.0467, "mean_absolute_difference_as_percent_of_the_mean_size": 4.4, "mean_absolute_difference_in_changes_between_members_as_percent_of_their_mean_size": 22.0}, "CCSD(T) against ωB97M-V": {"on_each_member's_sign": {"agree": 3, "disagree": 0}, "on_each_pair's_order": {"agree": 2, "disagree": 1}, "mean_difference": -0.0833, "mean_absolute_difference_as_percent_of_the_mean_size": 5.4, "mean_absolute_difference_in_changes_between_members_as_percent_of_their_mean_size": 21.1}}}]}